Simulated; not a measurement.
{"formula": "AlI3", "space_group": "P2_1/c", "property": "relaxed structure and ground state", "method": {"name": "r²SCAN+D3", "program": "dft", "in_general": "The crystal is relaxed with density functional theory in a plane-wave PAW code, using r²SCAN+D3, with spin. That is r²SCAN, a meta-GGA functional, with the D3(BJ) correction for dispersion forces. DFT starts from a learned potential's guess (PET-MAD or PET-OMat) where that lies near the starting structure, and from the starting structure too where the guess goes far. A few collinear magnetic orders are tried wherever a moment survives, and the relaxation keeps the starting symmetry unless such an order lowers it. All this is at 0 K, for perfectly ordered crystals, without zero-point energy, spin–orbit coupling or a Hubbard U. D3 adds an attraction between pairs of atoms, whose strength goes by their elements and their numbers of neighbours. It is used with Becke–Johnson damping and without its three-body term. D4 has one, but its pair terms differ too, since they depend on charges and have other fitted numbers. In the binding between layers, chains or molecules, that difference outweighed the triples in about half of 38 crystals that we compared. For some elements the pairs' strength can change abruptly with the number of neighbours, which put steps of up to 75 meV per atom in the energies of their measured crystals as we scaled the cells. Such steps turned up with Cr, Mn, Fe, Co, Ni, Ge, Mo, Tc, Ru, Pd, In, Sn, W, Re, Tl and Pb, though seldom with some of them.", "caveats": ["Spin–orbit coupling, which is left out, may narrow this gap. In our tests on 207 iodides, pooled over methods from PBE and r²SCAN to hybrids and G₀W₀, it took 0.2 eV off the gap in the median, and up to 0.5."]}, "structure": {"cell": {"a": 9.632, "b": 6.107, "c": 11.977, "beta": 107.98}, "sites": [["Al", "4e", 0.1941, 0.0021, 0.0482], ["I", "4e", 0.001, 0.7277, 0.3829], ["I", "4e", 0.3272, 0.2492, 0.4531], ["I", "4e", 0.3301, 0.7442, 0.7094]], "relaxed_in": "r²SCAN+D3", "starting_structure": "a measured one from the Crystallography Open Database", "before_relaxation": {"space_group": "P2_1/c", "cell": {"a": 9.591, "b": 6.069, "c": 11.902, "beta": 108.05}, "sites": [["Al", "4e", 0.1947, 0.0019, 0.0485], ["I", "4e", 0.0008, 0.7312, 0.3833], ["I", "4e", 0.3274, 0.2495, 0.4538], ["I", "4e", 0.3295, 0.7448, 0.7094]]}}, "values": {"volume_Å3_per_atom": 41.89, "density_g_per_cm3": 4.04, "formation_energy_eV_per_atom": -0.74, "band_gap_eV": 3.51, "least_direct_gap_eV": 3.53, "magnetic_order": "none"}, "measured": ["Measured at an unlisted temperature: a = 9.591 Å, b = 6.069 Å, c = 11.902 Å and β = 108.05° (Zeitschrift für Kristallographie 219, 88, 2004; COD 8104000). The relaxed volume is 1.7% larger. In the measured cell, the relaxed fractional coordinates put every atom within 0.03 Å of its measured place."], "notes_on_the_results": {"notes": ["Relaxed AlI₃: space group P2_1/c, 16 atoms in the primitive cell, 41.89 Å³ per atom, 4.04 g/cm³", "Neighbours: Al has 4 I (2 at 2.48 and 2 at 2.66 Å) [AlI₄ tetrahedron, angles 96 to 120°]. I1 has 2 Al at 2.66 Å (84° apart). I2 has 1 Al at 2.48 Å. I3 has 1 Al at 2.48 Å. The shortest Al–Al distance is 3.56 Å.", "The strongest bonds, judged by their lengths, form separate Al₂I₆ groups, and the shortest contact between those is I–I at 4.20 Å.", "Formation energy: −0.740 eV per atom, from fcc Al (space group Fm-3m) and solid I₂ (space group Cmce).", "Magnetism: no moments survive from a start with parallel spins.", "Band gap (r²SCAN+D3): 3.51 eV, indirect, from a point near k = (0.32, 0.37, 0.3) to Γ. The least direct gap is 3.53 eV, at Γ. Spin–orbit coupling, which is left out, may narrow this gap. In our tests on 207 iodides, pooled over methods from PBE and r²SCAN to hybrids and G₀W₀, it took 0.2 eV off the gap in the median, and up to 0.5. Here k is in the reciprocal axes of the conventional cell."]}, "run_times": {"this_calculation": ["r²SCAN+D3 single point (16 atoms, 18 k-points, spin-polarised): 22 s on 4 vCPUs (AMD EPYC).", "r²SCAN+D3 relaxation, 2 runs (16 atoms): 12 s (18 k-points, 7 steps) and 12 s (60 k-points, 2 steps) on 16 vCPUs (AMD EPYC).", "r²SCAN+D3 single point with band energies, 3 runs (16 atoms, 18 k-points): from 7 s (bands at 15 k-points) to 19 s (bands at 56 k-points) on 16 vCPUs, summing to 34 s.", "s-dftd3, D3 dispersion energies at several volumes (16 atoms): 1 s on 4 vCPUs (AMD EPYC).", "Together these used 17 vCPU-minutes."]}}